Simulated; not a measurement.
{"formula": "Ca3Al2O6", "space_group": "I4/mmm", "property": "point defect", "of": {"defect": "Li on Ca's site", "site": ["Ca", "4e", 0, 0, 0.1829]}, "method": {"name": "HSE06 supercell at one k-point, with the atoms held where r²SCAN left them after a search in PBEsol, and corrected for its size", "program": "VASP 6.6.1, with our DFT code for the band gap and the permittivities, and pydefect 0.10.1 for the correction", "known_error": "Only two deep acceptors' levels were checked, which were 0.06 and 0.13 eV deeper than measured; it binds localised holes less deeply than our study in r²SCAN, by up to 2 eV in the widest gaps."}, "notes": ["Charges from +1 to −1 were calculated, in a supercell of 99 atoms whose images lie 11.0 Å apart. There, at one mean-value k-point, away from Γ, VASP relaxed eleven defect structures with PBEsol, and then, with r²SCAN, the best at each charge that the defect held. A relaxation stops, often at its first step in the second functional, once it is predicted to gain under 4 meV more in the first or 8 meV in the second, and that gain is counted. One that runs out of steps may have up to 50 meV left. The size correction (after Kumagai and Oba) uses a static permittivity of 12.1 to 17.3 by axis. Of two sites it is on the one that is lowest at a charge of −1, by 0.26 eV in PBEsol. Its other charges were started only there, and on another site its levels may differ.", "Only the nearest neighbours are listed, so longer bonds may be left out.", "The remaining notes are on the crystal's structure and ground state.", "The gap in r²SCAN is typically 20 to 30% too narrow, by our tests."], "caution": "Some of these results are doubtful; see the notes after them.", "structure": {"cell": {"a": 3.655, "c": 18.892}, "sites": [["Ca", "2a", 0, 0, 0], ["Ca", "4e", 0, 0, 0.1829], ["Al", "4e", 0, 0, 0.3975], ["O", "4e", 0, 0, 0.3031], ["O", "8g", 0, 0.5, 0.0832]], "relaxed_in": "r²SCAN", "starting_structure": "a calculated one from the Open Quantum Materials Database"}, "values": {"host_band_gap_eV": 4.21, "stable_charges": [0, -1], "further_charges_may_be_stable": true, "transition_levels": [{"charges": "0/-1", "above_valence_band_eV": null, "below_conduction_band_eV": null}]}, "ground_state": {"method": "r²SCAN", "program": "our DFT code", "energy_above_hull_meV_per_atom": 42, "magnetic_order": "none"}, "notes_on_the_results": {"notes": ["VASP then ran HSE06 on two of the defect's structures and on the perfect cell, with the atoms held. Those are the states that were stable in r²SCAN or might become so, and the hybrid hasn't tested any other charge. The valence-band top is the perfect cell's highest level, moved by r²SCAN's step from its k-point to the true top, and the gap of 4.2 eV is HSE06's by our DFT code.", "As the Fermi level rises through the gap, the defect's charge goes from 0 to −1. (0/−1) isn't settled: at a charge of 0, the study in r²SCAN, with self-interaction taken out, traps its hole, and the hybrid binds it less than that study does, and by under 0.6 eV if at all, on a structure from that study. It isn't known whether the defect can turn positive.", "Counting from the valence-band top, the study from r²SCAN's energies, in the same gap, has (0/−1) at 0.60 eV. That study's energy at a charge of 0 isn't plain r²SCAN's, whose self-interaction tends to spread a carrier. The trapped hole's energy is taken from its orbital, as calculated in the same structure without that carrier.", "At a charge of −1, it has 4 O at 1.91 to 2.70 Å, where Ca had 9 O at 2.27 to 2.62 Å (of which 5 O are now 3.03 to 3.31 Å away), and lies 0.6 Å off the site.", "With self-interaction taken out, the study in r²SCAN traps a hole 0.60 eV from the valence-band top, at a charge of 0. Methods can differ by half an eV or more on such a carrier, even on one structure.", "These further numbers aren't settled. A state at a charge of 0 isn't counted, since a carrier is bound less than in r²SCAN with its self-interaction taken out. If it is counted, then by HSE06's own states, at 0 and −1, (0/−1) lies 0.09 eV above the valence-band top. The energy of so spread a hole depends on the cell. At its one k-point, the perfect crystal's highest filled level lies 0.24 eV below the valence-band top, and the hole gains up to 0.12 eV by exchange with itself.", "No starting structure put a second hole into the first one's distortion, so a state with two may lie lower than any here, which would deepen its level or add one.", "HSE06 often makes so wide a gap too narrow, by a few tenths of an eV or, in the widest, by over 2 eV, so levels may lie further from one edge or both than is given, and one just inside the true gap may be missed."]}, "run_times": {"this_property": ["Our DFT code, r²SCAN single point (11 atoms, 100 k-points): 6 s on 4 vCPUs (Intel Xeon Platinum 8488C).", "Our DFT code, HSE06 single point with band energies (11 atoms, 49 k-points, bands at 1 k-point): 10 s on 16 vCPUs (AMD EPYC).", "Our DFT code, r²SCAN single point with band energies (11 atoms, 144 k-points, bands at 4 k-points): 5 s on 4 vCPUs (Intel Xeon 6975P-C).", "Our DFT code, r²SCAN DFPT Γ-point phonons, permittivity and Born charges with their ground state (11 atoms, 100 k-points, further k-points of its own for the field's response): 15 s on 16 vCPUs (AMD EPYC).", "pydefect, finite-size charge corrections, 23 runs: 2 to 6 s each on 4 vCPUs, summing to 68 s.", "Its runs, timed or not, include those on the perfect crystal, and the semilocal search for the defect's structures."]}}